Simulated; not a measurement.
{"formula": "C14H22N8O12", "space_group": "P-1", "property": "spin–orbit splittings at the band edges", "method": {"name": "r²SCAN with spin–orbit coupling", "program": "dft", "known_error": "In our tests on 11 semiconductors with no atom heavier than tellurium, r²SCAN's split-off energies were typically 5% under the measured ones (in Carrier and Wei, arXiv:cond-mat/0403409), while its gaps are usually too narrow, and its spin splittings have had only one test against measurement (Sakano et al., arXiv:1205.3005)."}, "notes": ["The bands, and so the gap, were made self-consistent with spin–orbit coupling, with no atom moved.", "The crystal has an inversion, which with time reversal keeps every level twofold, so no band's spins are split.", "Coordinates of k are in the reciprocal axes of the conventional cell.", "The remaining notes are on the crystal's structure and ground state.", "In a crystal of molecules, the gap in r²SCAN+rVV10 was typically 35 to 45% narrower than by G₀W₀ in our tests."], "structure": {"cell": {"a": 6.713, "b": 7.292, "c": 10.837, "alpha": 96.95, "beta": 103.76, "gamma": 108.95}, "sites": [["C", "2i", 0.0275, 0.2104, 0.3407], ["C", "2i", 0.0315, 0.3648, 0.2772], ["C", "2i", 0.0381, 0.1085, 0.0324], ["C", "2i", 0.0968, 0.6547, 0.8599], ["C", "2i", 0.1464, 0.2543, 0.4715], ["C", "2i", 0.263, 0.4503, 0.5382], ["C", "2i", 0.2637, 0.5986, 0.4705], ["H", "2i", 0.0014, 0.5413, 0.9021], ["H", "2i", 0.0663, 0.9427, 0.7104], ["H", "2i", 0.1003, 0.2047, 0.9698], ["H", "2i", 0.1502, 0.1364, 0.5228], ["H", "2i", 0.1657, 0.1446, 0.1248], ["H", "2i", 0.1701, 0.6709, 0.295], ["H", "2i", 0.2507, 0.6326, 0.8613], ["H", "2i", 0.2506, 0.9673, 0.9101], ["H", "2i", 0.2596, 0.8523, 0.0313], ["H", "2i", 0.3533, 0.4878, 0.6406], ["H", "2i", 0.3506, 0.7553, 0.5124], ["O", "2i", 0.2281, 0.8681, 0.2286], ["O", "2i", 0.2349, 0.2923, 0.7979], ["O", "2i", 0.4144, 0.5299, 0.1316], ["O", "2i", 0.4532, 0.0618, 0.6297], ["O", "2i", 0.4603, 0.1829, 0.9173], ["O", "2i", 0.4974, 0.143, 0.2469], ["N", "2i", 0.1544, 0.851, 0.944], ["N", "2i", 0.1527, 0.5522, 0.3436], ["N", "2i", 0.427, 0.318, 0.8601], ["N", "2i", 0.4277, 0.985, 0.2829]], "relaxed_in": "r²SCAN+rVV10", "starting_structure": "a measured one from the Crystallography Open Database"}, "values": {"r²SCAN_gap_without_the_coupling_eV": 3.01, "r²SCAN_gap_with_the_coupling_eV": 3.01, "valence_top_at": "zone-boundary point k = (0.5, −0.5, 0)", "conduction_bottom_at": "zone-boundary point k = (0.5, −0.5, 0)", "valence_spin_splitting_meV": 0, "valence_spin_splitting_coefficient_α_eV_Å": 0, "conduction_spin_splitting_meV": 0, "conduction_spin_splitting_coefficient_α_eV_Å": 0}, "ground_state": {"method": "r²SCAN+rVV10", "program": "dft", "energy_above_hull_meV_per_atom": 452, "magnetic_order": "none"}, "notes_on_the_results": {"notes": ["Without the coupling, neither edge is a threefold level that lies clear of the other bands, so no split-off energy is given.", "The remaining notes are on the crystal's structure and ground state.", "Its volume ends 6% smaller than in the measured structure from which it began. The calculation leaves out thermal and zero-point expansion."]}, "run_times": {"this_property": ["r²SCAN single point, 2 runs (56 atoms): 6 s (24 k-points) and 18 s (90 k-points) on 16 vCPUs (AMD EPYC).", "r²SCAN single point with band energies, 3 runs (56 atoms, 24 k-points): from 11 s (bands at 30 k-points) to 23 s (bands at 91 k-points) on 16 vCPUs (AMD EPYC), summing to 47 s.", "r²SCAN+SOC single point with band energies (56 atoms, 24 k-points, with a search for the band edges over many further k-points): 19 s on 16 vCPUs (AMD EPYC).", "Together these used 24 vCPU-minutes."]}}